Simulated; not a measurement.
{"formula": "Ni2InSn", "space_group": "Pmm2", "property": "plasma frequency and Fermi velocity", "method": {"name": "r²SCAN", "program": "The DFT code and BoltzTraP2 26.3.1", "known_error": "In our tests on 28 metals, its plasma frequencies missed the measured ones by 13% in the median and were mostly too high, most of all in the magnets Fe and FeSn, at 1.7 and 2.6 times the measured."}, "notes": ["BoltzTraP2 interpolated the bands from 3136 irreducible k-points. The sums over the Fermi surface are at 300 K, without spin–orbit coupling. The plasma frequency is Drude's, unscreened. All electrons are taken to have one mean free path λ, which isn't calculated. Correlations that make electrons heavier are left out."], "values": {"plasma_frequency_eV": 4.46, "rms_fermi_velocity_1e5_m_per_s": 4.84, "resistivity_times_mean_free_path_1e-16_ohm_m2": 13.8, "lowest_plasma_frequency_eV": 3.09, "highest_plasma_frequency_eV": 6.33, "resistivity_times_mean_free_path_along_best_axis_1e-16_ohm_m2": 7.91, "resistivity_times_mean_free_path_along_worst_axis_1e-16_ohm_m2": 23.3}, "structure": {"cell": {"a": 4.368, "b": 5.189, "c": 8.99}, "sites": [["Ni", "1a", 0, 0, 0], ["Ni", "1b", 0, 0.5, 0.4988], ["Ni", "2g", 0, 0.2502, 0.7494], ["Ni", "2g", 0, 0.2514, 0.2511], ["In", "1c", 0.5, 0, 0.1646], ["In", "1c", 0.5, 0, 0.8328], ["In", "1d", 0.5, 0.5, 0.6684], ["Sn", "1a", 0, 0, 0.502], ["Sn", "1b", 0, 0.5, 0.9981], ["Sn", "1d", 0.5, 0.5, 0.3338]], "relaxed_in": "r²SCAN", "starting_structure": "a calculated one from the Materials Project"}, "ground_state": {"method": "r²SCAN", "program": "dft", "energy_above_hull_meV_per_atom": 30, "magnetic_order": "none"}, "notes_on_the_results": {"notes": ["The plasma frequency is 6.33 eV along a, 3.16 along b and 3.09 along c, with a root mean square of 4.46. On their own k-mesh, these sums have 0.55 states per eV and atom at the Fermi level.", "The resistivity times λ is 7.91 × 10⁻¹⁶ Ω m² along a, 20.7 along b and 23.3 along c, with a harmonic mean of 13.8.", "The remaining notes are on the crystal's structure and ground state.", "The crystal lies 30 meV per atom above another structure of this formula, one from our own calculations in space group Pmm2 too but with its atoms arranged differently."]}, "run_times": {"this_property": ["r²SCAN single point with band energies, 13 runs (12 atoms, 240 k-points): from 17 s (bands at 80 k-points) to 52 s (bands at 320 k-points) on 16 vCPUs (AMD EPYC), summing to 9.0 min.", "BoltzTraP2, band interpolation and Boltzmann transport, 5 runs (12 atoms): from 4 s (9 bands, 80 irreducible k-points) to 69 s (10 bands, 3,136 irreducible k-points) on 4 vCPUs (AMD EPYC), summing to 93 s.", "Together these used 2.5 vCPU-hours."]}}